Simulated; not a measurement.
{"formula": "YCuOSe", "space_group": "P4/nmm", "property": "point defect", "of": {"defect": "O vacancy"}, "method": {"name": "HSE06 supercell at one k-point, with the atoms held where r²SCAN left them after a search in PBEsol, and corrected for its size", "program": "VASP 6.6.1, with our DFT code for the band gap and the permittivities, and pydefect 0.10.1 for the correction", "known_error": "Seven anion vacancies' levels were 0.5 eV from measured ones on average."}, "notes": ["Charges from +2 to 0 were calculated, in a supercell of 64 atoms whose images lie 11.0 Å apart. There, at one mean-value k-point, away from Γ, VASP relaxed six defect structures with PBEsol, and then, with r²SCAN, the best at each charge that the defect held. A relaxation stops, often at its first step in the second functional, once it is predicted to gain under 4 meV more in the first or 8 meV in the second, and that gain is counted. One that runs out of steps may have up to 50 meV left. The size correction (after Kumagai and Oba) uses a static permittivity of 14 to 21 by axis.", "The remaining notes are on the crystal's structure and ground state.", "r²SCAN puts Cu's and Ag's filled d levels too high, so such a compound's gap is typically 0.6 to 1.1 eV too narrow, and can close."], "caution": "Some of these results are doubtful; see the notes after them.", "values": {"host_band_gap_eV": 2.43, "stable_charges": [2, 1, 0], "further_charges_may_be_stable": true, "transition_levels": [{"charges": "+2/+1", "above_valence_band_eV": 0.89, "below_conduction_band_eV": 1.54}, {"charges": "+1/0", "above_valence_band_eV": 1.6, "below_conduction_band_eV": 0.83}]}, "structure": {"origin_choice": 2, "cell": {"a": 3.872, "c": 8.737}, "sites": [["Y", "2c", 0.25, 0.25, 0.3723], ["Cu", "2a", 0.75, 0.25, 0], ["O", "2b", 0.75, 0.25, 0.5], ["Se", "2c", 0.25, 0.25, 0.8185]], "relaxed_in": "r²SCAN", "starting_structure": "a calculated one from the Materials Cloud three-dimensional crystals database, as copied in the data set Massive Atomic Diversity"}, "ground_state": {"method": "r²SCAN", "program": "our DFT code", "energy_above_hull_meV_per_atom": 13, "magnetic_order": "none"}, "notes_on_the_results": {"notes": ["VASP then ran HSE06 on three of the defect's structures and on the perfect cell, with the atoms held. Those are the states that were stable in r²SCAN or might become so, and the hybrid hasn't tested any other charge. The valence-band top is the perfect cell's highest level, moved by r²SCAN's step from its k-point to the true top, and the gap of 2.4 eV is HSE06's by our DFT code.", "As the Fermi level rises through the gap, the defect's charge goes from +2 to +1, then 0. (+2/+1) lies 0.89 eV above the valence-band top and 1.54 eV below the conduction-band bottom. (+1/0) lies 1.60 eV above the valence-band top and 0.83 eV below the conduction-band bottom. No negative state was found to be stable in the gap.", "Counting from the valence-band top, the study from r²SCAN's energies, in the same gap, has (+2/+1) at 0.96 eV; (+1/0) at 1.71 eV.", "At a charge of +2, its 4 nearest Y (at first 2.23 Å away) move about 0.25 Å outwards. At a charge of +1, with one unpaired electron and 82% of the atoms' spin on four Y, its 4 nearest Y (at first 2.23 Å away) move about 0.1 Å outwards. At a charge of 0, its 4 nearest Y (at first 2.23 Å away) move about 0.05 Å outwards.", "No run was made at a negative charge, since the search stops where PBEsol shows no level of the defect's own for more electrons, so such a state isn't ruled out.", "HSE06 often makes so wide a gap too narrow, by a few tenths of an eV or, in the widest, by over 2 eV, so levels may lie further from one edge or both than is given, and one just inside the true gap may be missed."]}, "run_times": {"this_property": ["Our DFT code, r²SCAN single point (8 atoms, 72 k-points): 7 s on 4 vCPUs (AMD EPYC).", "Our DFT code, HSE06 single point with band energies (8 atoms, 72 k-points, bands at 1 k-point): 24 s on 16 vCPUs (AMD EPYC).", "Our DFT code, r²SCAN single point with band energies (8 atoms, 128 k-points, bands at 4 k-points): 8 s on 4 vCPUs (AMD EPYC).", "Our DFT code, r²SCAN DFPT Γ-point phonons, permittivity and Born charges with their ground state (8 atoms, 100 k-points, further k-points of its own for the field's response): 24 s on 16 vCPUs (AMD EPYC).", "pydefect, finite-size charge corrections, 8 runs: 2 to 3 s each on 4 vCPUs (AMD EPYC), summing to 19 s.", "Its runs, timed or not, include those on the perfect crystal, and the semilocal search for the defect's structures."]}}